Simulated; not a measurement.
{"formula": "Cu2In2SeS3", "space_group": "C2", "property": "spontaneous polarisation and its reversal", "method": {"name": "r²SCAN, with a search for a non-polar structure from which the Berry phase could be followed, at 0 K", "program": "The DFT code, with our own scripts for that search", "known_error": "The error of these figures isn't known, since our tests against measurement counted no such run."}, "notes": ["Of six far references that were found, DFT was given only the two that a learned potential, PET-OMat, chose after relaxing each itself. No value here is the potential's.", "The search can miss a real ferroelectric, as in our tests it did NaNO₂, which reverses by turning its groups.", "The remaining notes are on the crystal's structure and ground state.", "r²SCAN puts Cu's and Ag's filled d levels too high, so such a compound's gap is typically 0.6 to 1.1 eV too narrow, and can close."], "caution": "Some of these results are doubtful; see the notes after them.", "structure": {"cell": {"a": 12.565, "b": 5.593, "c": 5.586, "beta": 116.28}, "sites": [["Cu", "4c", 0.1324, 0, 0.3984], ["In", "4c", 0.1263, 0.4805, 0.8717], ["Se", "2a", 0, 0.7727, 0], ["S", "2b", 0, 0.2086, 0.5], ["S", "4c", 0.25, 0.7368, 0.7243]], "relaxed_in": "r²SCAN", "starting_structure": "a calculated one from the Open Quantum Materials Database"}, "values": {"spontaneous_polarisation_μC_per_cm2": null, "switching_barrier_upper_bound_meV_per_atom": null, "polar_well_depth_upper_bound_meV_per_atom": null, "ideal_switching_field_upper_bound_MV_per_cm": null}, "ground_state": {"method": "r²SCAN", "program": "dft", "energy_above_hull_meV_per_atom": 3, "magnetic_order": "none"}, "notes_on_the_results": {"notes": ["This run failed a check, so its figures are only in these notes, as calculated, and aren't given as values. The non-polar structure that was found is so distant that, without a firm path to it, it says little of the polar well.", "No polarisation or barrier is given. The reference is a non-polar structure halfway to the reversed crystal, but it has no gap, or one under 0.15 eV, in r²SCAN (whose gaps are usually too narrow). Each atom is taken straight to a nearby place of its kind in the reversed copy, so routes on which a group turns far, and most on which layers slide, aren't tried.", "Relaxed with its symmetry held, the reference has space group C2/m, and came out 462 meV per atom above the crystal.", "With its own axes and origin, it has a = 9.156 Å, b = 6.704 Å, c = 6.649 Å and beta = 129.29°, with Cu at 4e (0.25, 0.25, 0), In at 4f (0.25, 0.25, 0.5), Se at 2a (0, 0, 0), S at 2d (0, 0.5, 0.5) and S at 4i (0.2455, 0, 0.7747).", "Another reference, in space group C2/m, lies 632 meV per atom above the crystal. It gives no polarisation, since it has no gap, or one under 0.15 eV, in r²SCAN (whose gaps are usually too narrow).", "The reference lies so high that it says little of how firmly the crystal is polar, and no depth is given for the polar well.", "The search found only far references, which take a large shear, or a shift of over 1.2 Å for some atom or 0.56 Å as a root mean square. A real crystal may well not switch by so long a route."]}, "run_times": {"this_property": ["The learned potential PET-OMat, screening of polarisation-switching paths (8 atoms, 6 paths): 24 s on 4 vCPUs (AMD EPYC).", "r²SCAN relaxation, 5 runs (8 atoms): from 24 s (252 k-points, 8 steps) to 40 s (648 k-points, 6 steps) on 16 vCPUs (AMD EPYC), summing to 2.6 min.", "r²SCAN single point (8 atoms, 384 k-points): 13 s on 16 vCPUs (AMD EPYC).", "Together these used 47 vCPU-minutes."]}}